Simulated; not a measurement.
{"formula": "Cs2AgBiCl6", "space_group": "Fm-3m", "property": "the elastic constants, and the bulk, shear and Young's moduli", "method": {"name": "small strains, starting from the crystal as relaxed in r²SCAN", "program": "VASP 6.6.1", "run_in": "r²SCAN", "as_run": ["VASP strained the relaxed crystal, in r²SCAN."], "in_general": "The cell is strained slightly along each independent direction, its atoms are relaxed, and the elastic constants are read from the stresses, in the ground state's own method and magnetic order. The moduli are Hill's means for a dense polycrystal at 0 K. They say how a perfect crystal gives at first, and nothing of when it yields or breaks. Our DFT code, VASP or ABINIT gives the forces and stresses, and our own scripts fit the constants to them. Outside our DFT code they also relax the atoms, and they correct VASP's stress for its cutoff."}, "notes": ["VASP strained the relaxed crystal, in r²SCAN."], "structure": {"cell": {"a": 10.813}, "sites": [["Cs", "8c", 0.25, 0.25, 0.25], ["Ag", "4a", 0, 0, 0], ["Bi", "4b", 0.5, 0.5, 0.5], ["Cl", "24e", 0.2495, 0, 0]], "relaxed_in": "r²SCAN", "starting_structure": "a measured one from the Crystallography Open Database"}, "values": {"bulk_modulus_in_GPa": 28, "shear_modulus_in_GPa": 10, "Young's_modulus_in_GPa": 28}, "notes_on_the_results": {"notes": ["Elastic constants in GPa (atoms relaxed under strains of about 1%): C₁₁ = 45.8, C₁₂ = 19.0, C₄₄ = 8.7.", "A polycrystal, by Hill's mean: bulk modulus 28.0 GPa, shear modulus 10.4 GPa, Young's modulus 27.6 GPa, Poisson's ratio 0.34."]}, "run_times": {"this_calculation": ["The learned potential PET-OMat, finite-difference Hessian to precondition DFT's relaxation, 3 runs (10 atoms): 10 to 11 s each on 4 vCPUs (AMD EPYC), summing to 32 s.", "VASP, r²SCAN relaxation in a fixed cell for the elastic constants, 2 runs (10 atoms, 4×4×4 k-mesh): 3.4 min (2 steps) and 4.8 min (3 steps) on 16 vCPUs (AMD EPYC).", "VASP, r²SCAN relaxation in a fixed cell for the elastic constants (10 atoms, 4×4×4 k-mesh, 1 step): 1.8 min on 4 vCPUs (AMD EPYC).", "Together these used 2.3 vCPU-hours."]}}